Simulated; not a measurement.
{"material": "IrO₂ on AlSb(110)", "family": "semiconductors under one contact", "design": {"semiconductor": "AlSb", "face": "(110)", "contact": "IrO2"}, "name": "IrO₂ on AlSb(110)", "semiconductor": "AlSb", "semiconductor_face": "(110)", "contact": "IrO2", "contact_structure": "rutile type", "contact_space_group": "P4_2/mnm", "spin": "none, so any magnetic order is left out", "terminating_element": null, "segregated_element": null, "method": "Periodic cells of alternating semiconductor and contact, each with two interfaces and its own orientation of the contact, which takes the strain. The learned potential PET-MAD chose each cell's endings and arrangement. Our DFT code then relaxed all but the semiconductor's middle in r²SCAN (PAW, 480 eV). A barrier joins r²SCAN's Fermi level to the bulk's HSE06 band edges through the electrostatic potential in that middle, with spin–orbit coupling in the valence edge. It and the interface energy are means of the cell's two interfaces. The interface energy is against the bulk semiconductor and the strained contact, whose strain energy is the learned potential's, at the chemical potentials given, which are in the middle of any range that is left free, and against the pure element for any added atoms. That with no reservoir has each cell at the potentials that favour it least, of those that the two crystals allow. A relaxation has settled once its forces are under 0.12 eV/Å and the next step promises under 0.03 eV, or once they are under 0.35 eV/Å and two steps have gained under 0.03 eV.", "check_against_measurements": {"summary": "The calculated electron barriers were compared with 84 published values, for cleanly laid metals and a few silicides on 16 semiconductors, and their difference between two semiconductors under one contact was 0.42 eV off (root mean square), or 0.38 eV without two partly finished cases. Diamond, SiC, GaN and ZnO were then set aside, as their barriers had been 0.6 to 1.2 eV off in separate checks of changing the contact, and on the other eleven it was 0.30 eV off, against 0.58 eV for predicting none, with barriers that were 0.16 eV too low on average, and nearly 0.4 eV on ZnS, ZnTe and CdTe. The difference between two contacts on one III–V crystal was worse than predicting none, and so was that between two nitrides or other such compounds on Si or Ge. On Ge, counting a later comparison, six of the seven contacts that were calculated under 0.35 eV measure 0.49 to 0.60. The ordered alloys, InAs, GaSb, AlSb, AlP, BP, BAs, BeTe, CdSe, the polar faces of CdS, compound contacts on any of these but Si and Ge, hole barriers, interface energies and the effect of changing the face are unchecked.", "properties": {"electron barrier": {"bar": "missed, with an error in a change of 0.42 eV, against a bar of 0.40 and 1.50 for predicting no change, once two partly finished cases are counted", "least_change_taken_as_resolved": "0.45 eV"}}, "failed": {"a barrier's change between two contacts on one III–V crystal": "an error in a change of 0.22 eV, against a bar of 0.40 and 0.17 for predicting no change", "a barrier's change between two nitrides or other such compounds on Si or Ge": "an error in a change of 0.36 eV, against a bar of 0.40 and 0.26 for predicting no change"}}, "notes": ["every interface is clean and at 0 K; the search lets the outer 3 to 4 Å of each crystal mix, which for a reactive metal can take up most or all of the contact, as that may be only 11 Å thick", "the search is short and can miss the lowest arrangement, and the barriers have no image lowering or band bending", "the k-mesh is shifted to leave out the zone's centre, so states at a band's very edge aren't sampled; a negative barrier means that the Fermi level lies in the band, and its size is rough", "VASP supplied the band edges' small steps from the k-mesh to the true extrema, and the spin–orbit shift"], "caution": "Some of these results are doubtful; see the notes after them.", "electron_barrier_eV": 1.5, "hole_barrier_eV": 0.07, "hse06_band_gap_eV": 1.57, "interface_energy_J_per_m2": -6.12, "interface_energy_with_no_reservoir_J_per_m2": -4.76, "values_are": "means over the cells", "cells_without_a_result": 0, "barrier_standard_error_eV": 0.14, "barrier_standard_error_is": "from the 0.14 eV by which such a contact's cells usually scatter", "chemical_potentials_against_the_elements_eV": {"Al": -0.27, "Sb": -0.27, "Ir": -1.42, "O": -0.71}, "cells": [{"contact_face": "(100)", "contact_strains_percent": [-2.2, -2.6], "area_angstrom2": 54.0, "formula": "Al28Ir19O49Sb23", "electron_barrier_eV": 1.5, "hole_barrier_eV": 0.07, "interface_energy_J_per_m2": -6.12, "rough_electron_barriers_at_the_semiconductors_upper_and_lower_faces_from_the_field_in_its_middle_eV": [1.62, 1.38], "depth_of_the_deepest_atom_whose_bonding_differs_from_the_bulks_angstrom": 4.2, "k_mesh": [4, 4, 1], "largest_force_eV_per_angstrom": 0.346, "relaxation_settled": true, "thickest_mixed_layer_angstrom": 3.0, "contact_atoms": 68, "contact_atoms_over_3.6_angstrom_from_the_semiconductors": 23, "structure_from_the_learned_potential": {"lattice_angstrom": [[4.37, 6.18, 0.0], [-4.37, 6.18, 0.0], [-0.887, 2.045, 38.868]], "species": ["O", "O", "O", "O", "O", "O", "O", "O", "Ir", "Ir", "Ir", "Ir", "O", "Al", "Al", "O", "O", "O", "O", "O", "O", "Al", "Al", "Sb", "O", "O", "Sb", "Al", "Sb", "Al", "Sb", "Al", "Sb", "Sb", "Al", "Sb", "Al", "Al", "Al", "Sb", "Sb", "Al", "Al", "Sb", "Sb", "Al", "Al", "Sb", "Sb", "Al", "Al", "Sb", "Sb", "Al", "Al", "Sb", "Sb", "Al", "Al", "Sb", "Sb", "Sb", "Sb", "Al", "Al", "Sb", "Sb", "Al", "Al", "O", "O", "O", "O", "Al", "Al", "O", "O", "O", "O", "Ir", "Ir", "Ir", "Al", "O", "O", "O", "O", "O", "O", "O", "O", "Ir", "Ir", "Ir", "Ir", "O", "O", "O", "O", "O", "O", "O", "O", "Ir", "Ir", "Ir", "Ir", "O", "O", "O", "O", "O", "O", "O", "O", "Ir", "Ir", "Ir", "Ir"], "cartesian_positions_angstrom": [[-2.174, 3.726, -17.606], [2.125, 6.819, -17.567], [2.22, 3.726, -17.559], [-2.208, 6.807, -17.515], [0.024, 8.394, -16.938], [0.024, 5.229, -16.91], [0.152, 11.509, -16.727], [0.112, 2.179, -16.709], [-0.82, 6.831, -16.131], [-0.987, 3.742, -16.052], [-0.925, 9.902, -16.028], [3.285, 6.835, -16.002], [-1.712, 8.336, -15.109], [-3.438, 5.333, -15.064], [0.947, 2.206, -14.978], [2.46, 5.257, -15.036], [2.351, 8.363, -15.012], [-1.691, 5.35, -14.9], [0.317, 0.662, -14.464], [0.26, 3.683, -14.38], [0.349, 10.053, -14.303], [1.527, 8.959, -13.578], [-0.645, 4.886, -13.433], [2.298, 4.98, -12.984], [-1.79, 3.849, -12.561], [1.094, 8.188, -12.002], [-2.254, 7.863, -11.97], [0.186, 6.668, -11.693], [3.945, 6.784, -11.264], [-2.097, 3.095, -10.904], [0.077, 4.737, -9.823], [-2.123, 9.329, -9.726], [0.194, 10.72, -9.634], [2.183, 7.893, -7.839], [0.09, 6.248, -7.598], [-2.166, 7.714, -7.607], [4.317, 6.271, -7.561], [-2.185, 9.27, -5.463], [-2.185, 3.09, -5.463], [0.0, 10.816, -5.463], [0.0, 4.635, -5.463], [0.0, 0.0, -3.278], [0.0, 6.18, -3.278], [-2.185, 7.725, -3.278], [2.185, 7.725, -3.278], [-2.185, 9.27, -1.092], [-2.185, 3.09, -1.092], [0.0, 10.816, -1.092], [0.0, 4.635, -1.092], [0.0, 0.0, 1.092], [0.0, 6.18, 1.092], [-2.185, 7.725, 1.092], [2.185, 7.725, 1.092], [2.185, 3.09, 3.278], [-2.185, 3.09, 3.278], [0.0, 10.816, 3.278], [0.0, 4.635, 3.278], [0.0, 0.0, 5.463], [0.0, 6.18, 5.463], [-2.185, 7.725, 5.463], [2.185, 7.725, 5.463], [-0.021, 4.781, 7.79], [-0.02, 10.967, 7.796], [-2.224, 8.968, 7.881], [2.138, 8.966, 7.883], [-0.038, 1.289, 8.929], [-0.04, 7.454, 8.926], [0.554, 1.157, 11.56], [0.527, 7.316, 11.556], [1.374, 8.85, 11.805], [-3.048, 5.781, 11.841], [1.328, 5.768, 11.854], [1.371, 2.645, 11.938], [0.762, 10.391, 12.388], [0.775, 4.196, 12.406], [-0.934, 4.248, 12.53], [-0.929, 10.263, 12.606], [3.542, 7.282, 12.622], [-0.827, 7.438, 12.633], [-1.753, 5.864, 13.485], [-1.751, 2.64, 13.482], [2.621, 5.743, 13.496], [-1.697, 8.794, 13.515], [1.523, 4.114, 14.121], [-2.857, 4.253, 14.126], [-2.684, 7.417, 14.299], [1.689, 7.288, 14.315], [-0.529, 8.862, 14.939], [-0.526, 5.782, 14.975], [3.849, 5.752, 14.989], [-0.557, 2.676, 15.001], [0.402, 7.316, 15.8], [0.367, 10.401, 15.82], [0.398, 1.136, 15.799], [0.355, 4.218, 15.808], [-3.051, 5.767, 16.632], [1.294, 2.684, 16.637], [1.306, 5.759, 16.633], [1.315, 8.86, 16.636], [-0.883, 7.318, 17.273], [-0.873, 10.401, 17.313], [3.485, 7.308, 17.282], [-0.868, 4.226, 17.311], [-1.789, 5.766, 18.121], [-1.801, 8.857, 18.117], [2.571, 5.773, 18.121], [-1.786, 2.676, 18.128], [-2.716, 7.31, 18.936], [1.658, 4.222, 18.959], [1.668, 7.318, 18.968], [-2.699, 4.218, 18.96], [-0.515, 5.75, 19.608], [-0.533, 8.847, 19.604], [3.853, 5.79, 19.59], [-0.525, 2.685, 19.63], [0.392, 7.301, 20.451], [0.387, 10.412, 20.429], [0.427, 1.139, 20.435], [0.424, 4.229, 20.463]]}, "structure_relaxed_in_r2scan": {"lattice_angstrom": [[4.37, 6.18, 0.0], [-4.37, 6.18, 0.0], [-0.879, 2.077, 38.847]], "species": ["O", "O", "O", "O", "O", "O", "O", "O", "Ir", "Ir", "Ir", "Ir", "O", "Al", "Al", "O", "O", "O", "O", "O", "O", "Al", "Al", "Sb", "O", "O", "Sb", "Al", "Sb", "Al", "Sb", "Al", "Sb", "Sb", "Al", "Sb", "Al", "Al", "Al", "Sb", "Sb", "Al", "Al", "Sb", "Sb", "Al", "Al", "Sb", "Sb", "Al", "Al", "Sb", "Sb", "Al", "Al", "Sb", "Sb", "Al", "Al", "Sb", "Sb", "Sb", "Sb", "Al", "Al", "Sb", "Sb", "Al", "Al", "O", "O", "O", "O", "Al", "Al", "O", "O", "O", "O", "Ir", "Ir", "Ir", "Al", "O", "O", "O", "O", "O", "O", "O", "O", "Ir", "Ir", "Ir", "Ir", "O", "O", "O", "O", "O", "O", "O", "O", "Ir", "Ir", "Ir", "Ir", "O", "O", "O", "O", "O", "O", "O", "O", "Ir", "Ir", "Ir", "Ir"], "cartesian_positions_angstrom": [[-2.208, 3.703, -17.569], [2.113, 6.789, -17.539], [2.202, 3.691, -17.528], [-2.326, 6.77, -17.314], [0.043, 8.357, -16.882], [0.035, 5.217, -16.875], [0.098, 11.477, -16.696], [0.078, 2.17, -16.672], [-0.77, 6.813, -16.052], [-0.994, 3.73, -16.032], [-0.938, 9.87, -15.997], [3.267, 6.813, -15.964], [-1.732, 8.299, -15.097], [-3.466, 5.334, -15.06], [0.937, 2.193, -14.97], [2.433, 5.218, -15.026], [2.348, 8.362, -14.997], [-1.734, 5.323, -14.9], [0.299, 0.656, -14.438], [0.259, 3.675, -14.377], [0.322, 10.049, -14.291], [1.521, 8.969, -13.582], [-0.648, 4.897, -13.474], [2.331, 4.969, -12.975], [-1.794, 3.871, -12.58], [1.113, 8.178, -12.011], [-2.237, 7.908, -11.975], [0.195, 6.674, -11.74], [3.958, 6.827, -11.303], [-2.077, 3.117, -10.928], [0.105, 4.742, -9.857], [-2.093, 9.328, -9.707], [0.224, 10.751, -9.695], [2.186, 7.883, -7.835], [0.083, 6.234, -7.603], [-2.162, 7.712, -7.596], [4.329, 6.26, -7.572], [-2.185, 9.27, -5.463], [-2.185, 3.09, -5.463], [0.0, 10.816, -5.463], [0.0, 4.635, -5.463], [0.0, 0.0, -3.278], [0.0, 6.18, -3.278], [-2.185, 7.725, -3.278], [2.185, 7.725, -3.278], [-2.185, 9.27, -1.092], [-2.185, 3.09, -1.092], [0.0, 10.816, -1.092], [0.0, 4.635, -1.092], [0.0, 0.0, 1.092], [0.0, 6.18, 1.092], [-2.185, 7.725, 1.092], [2.185, 7.725, 1.092], [2.185, 3.09, 3.278], [-2.185, 3.09, 3.278], [0.0, 10.816, 3.278], [0.0, 4.635, 3.278], [0.0, 0.0, 5.463], [0.0, 6.18, 5.463], [-2.185, 7.725, 5.463], [2.185, 7.725, 5.463], [-0.032, 4.789, 7.802], [-0.03, 10.975, 7.811], [-2.222, 8.931, 7.882], [2.144, 8.929, 7.885], [-0.032, 1.282, 8.99], [-0.036, 7.445, 8.984], [0.56, 1.144, 11.622], [0.541, 7.299, 11.614], [1.374, 8.842, 11.83], [-3.04, 5.77, 11.856], [1.331, 5.746, 11.88], [1.373, 2.636, 11.967], [0.759, 10.388, 12.41], [0.768, 4.181, 12.442], [-0.94, 4.235, 12.554], [-0.928, 10.26, 12.633], [3.559, 7.274, 12.681], [-0.81, 7.436, 12.68], [-1.755, 5.856, 13.505], [-1.757, 2.638, 13.506], [2.621, 5.729, 13.522], [-1.69, 8.791, 13.54], [1.526, 4.094, 14.14], [-2.87, 4.246, 14.137], [-2.676, 7.416, 14.324], [1.694, 7.284, 14.337], [-0.523, 8.862, 14.966], [-0.504, 5.776, 14.984], [3.87, 5.751, 15.005], [-0.545, 2.67, 15.02], [0.41, 7.312, 15.814], [0.381, 10.398, 15.844], [0.41, 1.134, 15.817], [0.365, 4.212, 15.832], [-3.066, 5.773, 16.668], [1.275, 2.681, 16.675], [1.296, 5.75, 16.66], [1.298, 8.859, 16.675], [-0.895, 7.319, 17.277], [-0.892, 10.397, 17.32], [3.47, 7.307, 17.296], [-0.887, 4.228, 17.32], [-1.79, 5.768, 18.144], [-1.802, 8.855, 18.141], [2.569, 5.766, 18.147], [-1.788, 2.676, 18.153], [-2.694, 7.313, 18.989], [1.68, 4.215, 19.012], [1.681, 7.317, 19.003], [-2.686, 4.22, 18.994], [-0.495, 5.756, 19.61], [-0.526, 8.847, 19.613], [3.867, 5.787, 19.594], [-0.517, 2.692, 19.643], [0.385, 7.301, 20.466], [0.375, 10.414, 20.442], [0.395, 1.149, 20.464], [0.404, 4.222, 20.493]]}}], "notes_on_the_results": {"notes": ["at hole barriers under 0.00 eV the Fermi level is inside r²SCAN's own valence band, whose holes may hold the barrier up", "in its cell the two crystals have mixed, so the interface isn't abrupt: the barrier there is that of the mixed layer found, and not of the contact's own crystal and face, and the interface energy includes the heat of that reaction, as far as this thin cell and short search let it go", "the search could add or remove atoms at the chemical potentials given, as if from a reservoir, and the interface energy includes what that gained; had the two crystals been their only source, with pure elements left over, the same cells would give −4.76 J/m², or less if those elements reacted in turn"]}, "run_times": ["structure search with the learned potential PET-MAD, 6 runs (117 to 191 atoms): 673 to 1,492 s each on 16 vCPUs (AMD EPYC, Intel Xeon).", "r²SCAN relaxation in our DFT code (119 atoms): 146 s on 16 vCPUs (AMD EPYC).", "r²SCAN single point in our DFT code (119 atoms): 339 s on 16 vCPUs (AMD EPYC)."]}